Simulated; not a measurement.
{"formula": "AgMgVO4", "space_group": "Pnma", "property": "point defect", "of": {"defect": "Ag vacancy"}, "method": {"name": "HSE06 supercell at one k-point, with the atoms held where r²SCAN left them after a search in PBEsol, and corrected for its size", "program": "VASP 6.6.1, with our DFT code for the band gap and the permittivities, and pydefect 0.10.1 for the correction", "known_error": "This sort of defect wasn't checked systematically, but donors' levels deeper than 0.1 eV were 0.3 eV from measured ones on average, and anion vacancies' 0.5 eV; it binds localised holes less deeply than our study in r²SCAN, by up to 2 eV in the widest gaps."}, "notes": ["Charges from +1 to −1 were calculated, in a supercell of 112 atoms whose images lie 11.6 Å apart. There, at one mean-value k-point, away from Γ, VASP relaxed eight defect structures with PBEsol, and then, with r²SCAN, the best at each charge that the defect held. A relaxation stops, often at its first step in the second functional, once it is predicted to gain under 4 meV more in the first or 8 meV in the second, and that gain is counted. One that runs out of steps may have up to 50 meV left. The size correction (after Kumagai and Oba) uses a static permittivity of 13 to 30 by axis.", "In such a compound of V, HSE06's gap may be too wide as well as too narrow, and the levels' depths err with it.", "The remaining notes are on the crystal's structure and ground state.", "r²SCAN puts Cu's and Ag's filled d levels too high, so such a compound's gap is typically 0.8 to 1.5 eV too narrow, and can close."], "caution": "Some of these results are doubtful; see the notes after them.", "structure": {"cell": {"a": 9.408, "b": 6.705, "c": 5.315}, "sites": [["Ag", "4c", 0.1507, 0.25, 0.4973], ["Mg", "4a", 0, 0, 0], ["V", "4c", 0.3218, 0.25, 0.023], ["O", "4c", 0.1348, 0.25, 0.0584], ["O", "4c", 0.3841, 0.25, 0.7141], ["O", "8d", 0.1144, 0.5516, 0.6833]], "relaxed_in": "r²SCAN", "starting_structure": "a calculated one from the Materials Project"}, "values": {"host_band_gap_eV": 3.82, "stable_charges": [0, -1], "further_charges_may_be_stable": true, "transition_levels": [{"charges": "0/-1", "above_valence_band_eV": null, "below_conduction_band_eV": null}]}, "ground_state": {"method": "r²SCAN", "program": "our DFT code", "energy_above_hull_meV_per_atom": 11, "magnetic_order": "none"}, "notes_on_the_results": {"notes": ["VASP then ran HSE06 on two of the defect's structures and on the perfect cell, with the atoms held. Those are the states that were stable in r²SCAN or might become so, and the hybrid hasn't tested any other charge. The valence-band top is the perfect cell's highest level, moved by r²SCAN's step from its k-point to the true top, and the gap of 3.8 eV is HSE06's by our DFT code.", "As the Fermi level rises through the gap, the defect's charge goes from 0 to −1. (0/−1) isn't settled: at a charge of 0, the study in r²SCAN, with self-interaction taken out, traps its hole, and the hybrid binds it less than that study does, and by under 0.6 eV if at all, on a structure from that study. It isn't known whether the defect can turn positive.", "Counting from the valence-band top, the study from r²SCAN's energies, in the same gap, has (0/−1) at 0.64 eV. That study's energy at a charge of 0 isn't plain r²SCAN's, whose self-interaction tends to spread a carrier. The trapped hole's energy is taken from its orbital, as calculated in the same structure without that carrier.", "At a charge of −1, its 4 nearest O (at first 2.28 to 2.48 Å away) move by under 0.05 Å on average.", "With self-interaction taken out, the study in r²SCAN traps a hole 0.64 eV from the valence-band top, at a charge of 0. Methods can differ by half an eV or more on such a carrier, even on one structure.", "These further numbers aren't settled. A state at a charge of 0 isn't counted, since a carrier is bound less than in r²SCAN with its self-interaction taken out. If it is counted, then by HSE06's own states, at 0 and −1, (0/−1) lies 0.30 eV above the valence-band top.", "No starting structure put a second hole into the first one's distortion, so a state with two may lie lower than any here, which would deepen its level or add one."]}, "run_times": {"this_property": ["Our DFT code, r²SCAN single point (28 atoms, 36 k-points): 16 s on 4 vCPUs (AMD EPYC).", "Our DFT code, HSE06 single point with band energies (28 atoms, 32 k-points, bands at 3 k-points): 2.3 min on 16 vCPUs (AMD EPYC).", "Our DFT code, r²SCAN single point with band energies (28 atoms, 64 k-points, bands at 4 k-points): 22 s on 4 vCPUs (AMD EPYC).", "Our DFT code, r²SCAN DFPT Γ-point phonons, permittivity and Born charges with their ground state (28 atoms, 48 k-points, further k-points of its own for the field's response): 2.2 min on 16 vCPUs (AMD EPYC).", "pydefect, finite-size charge corrections, 12 runs: 2 to 5 s each on 4 vCPUs (AMD EPYC), summing to 41 s.", "Its runs, timed or not, include those on the perfect crystal, and the semilocal search for the defect's structures."]}}